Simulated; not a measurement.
{"formula": "SrBiAs", "space_group": "Cmcm", "property": "optical response and colour of a metal", "method": {"name": "r²SCAN+rVV10", "program": "dft", "known_error": "In our tests on 21 metals, its reflectance near 633 nm missed the measured one by 4 percentage points in the median, but by 19 to 28 in copper, TiN and AuAl₂, and in an earlier test by 38 in VN."}, "notes": ["The spectrum is that of independent particles, without local fields or spin–orbit coupling. The free electrons' damping isn't calculated, but taken as 0.1 eV. The transitions between bands are smeared by 0.1 eV, and their lifetimes, which would smooth peaks and dips, are left out.", "The lowest plasmon is taken as the first energy at which ε₁ rises through zero with an ε₂ under 2, or under 5 if that zero is sharp. The strongest peak of energy loss can lie far higher."], "structure": {"cell": {"a": 4.531, "b": 18.227, "c": 4.362}, "sites": [["Sr", "4c", 0, 0.0955, 0.25], ["Bi", "4c", 0, 0.7448, 0.25], ["As", "4c", 0, 0.4626, 0.25]], "relaxed_in": "r²SCAN+rVV10", "starting_structure": "a calculated one from the Alexandria database"}, "values": {"unscreened_plasma_energy_of_free_electrons_eV": 5.3, "least_unscreened_plasma_energy_over_polarisations_eV": 1.1, "polarisation_of_plasmon_and_onset": "along a", "lowest_plasmon_eV": 2.9, "interband_onset_eV": null, "width_of_clear_window_above_plasmon_eV": 0.0, "reflectance_percent": {"450 nm": 43, "550 nm": 61, "633 nm": 65, "650 nm": 66}, "permittivity_at_633_nm": {"ε1": -6.1, "ε2": 4.5}, "dip_in_reflectance": {"wavelength_nm": 400, "reflectance_percent": 31}, "interband_ε2": {"0.5 eV": 64, "0.75 eV": 38, "1 eV": 13, "1.25 eV": 8.0, "1.5 eV": 6.1, "2 eV": 4.0, "3 eV": 5.7, "5 eV": 7.7}, "plasmonic_quality_−ε1/ε2_at_633_nm": 1.3, "colour_CIELAB": {"L*": 82, "a*": -3, "b*": 17, "C*": 17}, "sunlight_absorbed_by_an_opaque_piece_percent": 37, "daylight_through_a_10_nm_film_percent": 50, "width_of_hyperbolic_range_eV": 2.12, "absorption_of_a_small_sphere_in_water_um2_per_um3": {"400 to 700 nm": 30, "700 to 1350 nm": 2.3}, "mean_interband_ε2_from_800_to_2500_nm": 22}, "ground_state": {"method": "r²SCAN+rVV10", "program": "dft", "energy_above_hull_meV_per_atom": 43, "magnetic_order": "none"}, "notes_on_the_results": {"notes": ["A reflectance is a flat surface's at normal incidence, and the colour is that of its mirror reflection in daylight. They and ε are means over polarisations. The film is free-standing, and the sunlight is AM1.5G. The sphere is far smaller than the wavelength, and a value for a range is a mean over photon energy. The dip is the lowest clear local minimum from 390 to 750 nm, and its place is only rough.", "The crystal is so anisotropic that the film is calculated from the whole tensor of ε, and not from its mean. The film's value is the daylight that passes through flat grains which are much wider than the wavelength, averaged over all their orientations, for unpolarised light that falls face on. A single crystal 10 nm thick would pass 32 to 67%, depending on its orientation. A film whose grains are far smaller than its thickness would pass 49%, by Bruggeman's effective medium. We haven't tested either model of the grains against a measured film, and grains of a size between them can give a value outside both.", "The free electrons' plasma energy is 5.30 eV (6.6 along a, 1.1 along b and 6.3 along c). The plasmon is given for light polarised along a, where the crystal conducts best. With the transitions between bands, the lowest plasmon lies at 2.90 eV, where that polarisation's ε₁ rises through zero and ε₂, with the free electrons' part, is 1.7. By axis, the lowest plasmons are: 2.90 eV along a, none under 8 eV (a zero at 0.34 eV is too damped) along b and none under 8 eV along c.", "Up to 8 eV, the mean ε₂ of the transitions between bands has a local peak of 8.4 at 3.4 eV. For light polarised along a, the ε₂ of the transitions between bands is already over 1 at 0.3 eV, the lowest energy that is looked at, so no onset is given. It is over 1 at the plasmon, so no clear window, in which it would stay under 1, opens there.", "At 633 nm, by axis, ε is −11 + 2.8i along a, 8.0 + 3.8i along b and −16 + 6.9i along c. Depending on the polarisation, it reflects 87% along a, 26% along b and 83% along c, a contrast of 61 points.", "Between 0.5 and 5 eV, a small sphere of it in water absorbs with its most prominent peak at 2.53 eV, where its cross-section for each volume is 71 μm² per μm³ and ε is −3.4 + 1.6i for the polarisation that absorbs most. The sphere's plasmon needs ε₁ near −3.5 and a small ε₂.", "From 0.61 eV to 2.73 eV the crystal is hyperbolic: ε₁ is negative for one polarisation and positive for another, and in both larger in size than ε₂. The loss matters least at 2.28 eV, where ε is −6.1 + 1.8i along a, 9.2 + 2.7i along b and −9.3 + 5.7i along c. Its lower end is set by the positive ε₁, and just beyond it ε is 5.4 + 5.5i along b. Its upper end is set by the negative ε₁, and just beyond it ε is −1.4 + 1.5i along a.", "The remaining notes are on the crystal's structure and ground state.", "Another structure of this formula, one from Alexandria in space group Cmcm, which starts out like the crystal and relaxes to a lower minimum, lies 5 meV per atom below the crystal."]}, "run_times": {"this_property": ["r²SCAN+rVV10 single point with independent-particle optics (6 atoms, 320 k-points, 160-point k-mesh for the optics, 101 bands, k·p interpolation between the k-points): 87 s on 4 vCPUs (AMD EPYC)."]}}